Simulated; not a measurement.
{"formula": "W2Si", "space_group": "Fddd", "property": "optical response and colour of a metal", "method": {"name": "r²SCAN", "program": "dft", "known_error": "In our tests on 21 metals, its reflectance near 633 nm missed the measured one by 4 percentage points in the median, but by 19 to 28 in copper, TiN and AuAl₂, and in an earlier test by 38 in VN."}, "notes": ["The spectrum is that of independent particles, without local fields or spin–orbit coupling. The free electrons' damping isn't calculated, but taken as 0.1 eV. The transitions between bands are smeared by 0.1 eV, and their lifetimes, which would smooth peaks and dips, are left out.", "A reflectance is a flat surface's at normal incidence, and the colour is that of its mirror reflection in daylight. They and ε are means over polarisations. The film is free-standing and has that mean ε, and the sunlight is AM1.5G. The sphere is far smaller than the wavelength, and a value for a range is a mean over photon energy.", "The lowest plasmon is taken as the first energy at which ε₁ rises through zero with an ε₂ under 2, or under 5 if that zero is sharp. The strongest peak of energy loss can lie far higher. Over 8 eV ε₁ often grazes zero, so the plasmon can be many eV wide, and another zero could have counted. Its energy hasn't been tested against measurement."], "structure": {"origin_choice": 2, "cell": {"a": 4.86, "b": 8.455, "c": 16.826}, "sites": [["W", "16f", 0.125, 0.2962, 0.125], ["W", "16g", 0.125, 0.125, 0.5453], ["Si", "16g", 0.125, 0.125, 0.001]], "relaxed_in": "r²SCAN", "starting_structure": "a calculated one from the Open Quantum Materials Database"}, "values": {"unscreened_plasma_energy_of_free_electrons_eV": 3.39, "least_unscreened_plasma_energy_over_polarisations_eV": 2.78, "polarisation_of_plasmon_and_onset": "along b", "lowest_plasmon_eV": 22.93, "interband_onset_eV": null, "reflectance_percent": {"450 nm": 49, "550 nm": 51, "633 nm": 56, "650 nm": 57}, "permittivity_at_633_nm": {"ε1": 0.11, "ε2": 23}, "interband_ε2": {"0.5 eV": 113, "0.75 eV": 71, "1 eV": 51, "1.25 eV": 38, "1.5 eV": 28, "2 eV": 22, "3 eV": 18, "5 eV": 11}, "colour_CIELAB": {"L*": 77, "a*": 2, "b*": 3, "C*": 4}, "sunlight_absorbed_by_an_opaque_piece_percent": 40, "daylight_through_a_10_nm_film_percent": 22, "width_of_hyperbolic_range_eV": 0.0, "absorption_of_a_small_sphere_in_water_um2_per_um3": {"400 to 700 nm": 13, "700 to 1350 nm": 4.2}, "mean_interband_ε2_from_800_to_2500_nm": 55}, "ground_state": {"method": "r²SCAN", "program": "dft", "energy_above_hull_meV_per_atom": 0, "magnetic_order": "none"}, "notes_on_the_results": {"notes": ["The DFT code found the electrons' ground state again for the spectrum, with its own PAW datasets, at the structure that an earlier build had relaxed. Since the spectrum nears the absorption edge of a shell in those datasets' cores, the DFT code then generated new datasets on the fly, with more valence electrons, and repeated the SCF. The spectrum is from those. The spectrum's ε₁ includes, at each photon energy, the part from the empty bands above those that are summed, and from the atoms' cores where their datasets allow that.", "The free electrons' plasma energy is 3.39 eV (3.3 along a, 4.0 along b and 2.8 along c). The plasmon is given for light polarised along b, where the crystal conducts best. That polarisation's ε₁ first rises through zero at 2.22 eV, but with an ε₂ of 15 that is too damped to count as a plasmon. The lowest zero that is sharp, or has little loss, is the plasmon at 22.93 eV.", "For light polarised along b, the ε₂ of the transitions between bands is already over 1 at 0.3 eV, the lowest energy that is looked at, so no onset is given. A clear window, in which it stays under 1 just above the plasmon, is looked for only where the plasmon lies under 5 eV.", "At 633 nm, by axis, ε is −1.5 + 23i along a, −2.9 + 17i along b and 4.8 + 29i along c. Depending on the polarisation, it reflects 57% along a, 54% along b and 57% along c, a contrast of 3 points.", "The absorption of a small sphere of it in water has no strong, clear peak between 0.5 and 5 eV, but rises to 42 μm² per μm³ by 5 eV. The sphere's plasmon needs ε₁ near −3.5 and a small ε₂.", "From 3.67 eV to 5.44 eV, ε₁ is negative for one polarisation and positive for another, and that is the widest of several such stretches. But to count as hyperbolic it has to be larger in size than ε₂ in both, and no such range is 0.05 eV wide. Within that stretch it comes nearest at 4.76 eV, where ε is 0.51 + 12i along a, 3.0 + 12i along b and −2.3 + 12i along c."]}, "run_times": {"this_property": ["r²SCAN single point with independent-particle optics (12 atoms, 375 k-points, 96 empty bands, k·p interpolation between the k-points): 4.2 min on 16 vCPUs (Intel Xeon)."]}}